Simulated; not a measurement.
{"material": "amorphous SiO₂/largely crystalline HfO₂ with an oxide layer of 75% Ti and 25% Ho", "family": "dipole layers between amorphous silica and largely crystalline hafnia", "design": {"dopant": "Ho", "codopant": "Ti", "share": 75}, "added_cations_1e14_per_cm2": {"Ho": 1.81, "Ti": 5.44}, "method": "Learned potentials made this structure. NEP89 quenched the two films, and PET-MAD relaxed them, and then, with every mass set to 25 u, melted the middle of the stack at 5000 K, held it at 3200 K for 4.5 ps, cooled it to 1400 K in 9 ps and then to 100 K, and relaxed it. r²SCAN in our DFT code at 500 eV (PAW, Γ point, dipole correction) then relaxed it for up to 12 steps, towards 0.12 eV/Å. Atoms tagged 0 stayed where the potentials put them, and those tagged 2 moved as one body. The undoped stacks' and crystalline oxides' values were calculated beforehand in our DFT code, with the same PAW files. A threshold shift is the vacuum step of a blank, which is the same stack with a layer of HfO₂, less this stack's. The learned potential is poor for open 4f shells, so it melted Y in place of Ho, and only the DFT relaxation tells the two apart. There Ho is trivalent, with its 4f electrons held in the core, so their levels are left out of the gap.", "check_against_measurements": "This method missed its check: for six elements, differences between mean shifts were 0.32 V off, where 0.25 was allowed and predicting no change gives 0.44. That supports a large change's direction, and not its size. The other quantities are unchecked. No measured shift was compared for Ho. Measured with Ti alone, in other stacks: about +0.25 V for 1 nm of its oxide (Maeng et al., Applied Physics Letters 96, 082905, 2010).", "limits": "There is no silicon channel, gate metal or fixed charge, and the layer was put at the interface by hand. The potentials have no explicit long-range electrostatics. PET-MAD's energies favour large dipoles more than r²SCAN's do, so it probably exaggerates differences between layers. The slab's free faces can set its gap. The melt's height is fixed by an assumed volume for each oxide, which the added thickness mostly repeats.", "note": "This is one small glass. Its step scatters from glass to glass by 0.6 to 1.2 V, depending on the layer, so only the mean of many is a prediction. A state's shares are as our DFT code divides it among the atoms, and another division would give other shares.", "caution": "Some of these results are doubtful; see the notes after them.", "zero_of_the_shifts": "The blank only adds HfO₂ to HfO₂, which should shift nothing, yet its vacuum step lies 0.26 ± 0.05 V from that of the stack with no layer, for an unknown cause. So the zero of these shifts is unsure by about that much, and those from the blank were mostly more negative than the measured ones. This layer's mean shift is negative from the blank and positive from the stack with no layer, so the calculation doesn't show which way it moves a threshold.", "threshold_shift_of_all_cells_V": {"mean": -0.212, "standard_error": 0.063, "cells": 127, "mean_from_the_stack_with_no_layer": 0.057}, "r2SCAN": {"vacuum_step_hafnia_less_silica_eV": -1.837, "slab_gap_eV": 3.645, "highest_filled_state_shares": {"O": 0.96, "Si": 0.02, "Hf": 0.01, "Ho": 0.0, "Ti": 0.02}, "lowest_empty_state_shares": {"O": 0.22, "Si": 0.02, "Hf": 0.01, "Ho": 0.0, "Ti": 0.74}, "threshold_shift_V": 0.252, "largest_force_left_eV_per_angstrom": 0.103, "dopants": {"Ho": {"effective_coordination_number": 5.63, "oxygen_bond_angstrom": 2.319, "share_of_its_oxygens_on_Si": 0.27, "share_of_its_oxygens_on_Hf": 0.64}, "Ti": {"effective_coordination_number": 4.17, "oxygen_bond_angstrom": 1.86, "share_of_its_oxygens_on_Si": 0.48, "share_of_its_oxygens_on_Hf": 0.44}}, "Si_O_Si_bridges": 39, "oxygens_on_one_Si": 18, "O_O_bonds": 0}, "structure_from_the_learned_potentials": {"cell_angstrom": [10.5, 10.5, 29.0], "elements": "O O Si O O O O Si O O O Si O O O Si O Si Si O O O O O O O Si O Si Si O O O Si O O Si O Si O Si O O O O Si O O Si O Si O O O O Si O O Si O O Si Si O O Si Si O Si Si O O O Hf O Hf O Hf Hf Hf Hf Hf O O O O O Hf O O O O O O O Hf O Hf O Hf O Hf O O Hf O Hf O Hf O O O Hf O O O O Hf O O O O O Hf O Hf Hf O O O Hf O Hf O O O O Hf O Hf O O O O O O O Ho O Ti Ti O Ti O Ti O O O O Ho O O O O Ti Ti O", "tags": "01110110011110011111010011011001010100000110011000001100011110110000110111122212122222121112121122212221112212111122212212121121121111112222212111111111111111111111111", "positions_angstrom": [[8.967, 6.445, 8.281], [7.835, 0.976, 13.249], [1.266, 2.137, 14.038], [4.875, 6.948, 9.732], [9.405, 0.626, 8.167], [8.865, 6.197, 12.497], [9.354, 4.822, 10.41], [9.169, 3.607, 6.412], [5.308, 5.463, 5.454], [4.156, 4.481, 12.31], [6.95, 9.518, 11.797], [9.758, 8.958, 14.24], [6.591, 7.279, 12.905], [7.286, 8.563, 8.045], [1.901, 3.538, 7.694], [1.47, 1.848, 10.905], [8.722, 0.523, 10.717], [2.0, 4.329, 9.078], [9.775, 0.007, 9.597], [2.986, 9.361, 9.799], [4.008, 9.13, 7.534], [3.581, 4.725, 9.265], [6.119, 5.39, 7.886], [0.86, 5.498, 8.954], [5.168, 0.842, 11.873], [6.339, 3.026, 13.038], [3.455, 10.267, 8.529], [6.613, 5.143, 11.425], [5.97, 8.771, 12.865], [6.698, 5.622, 6.334], [3.082, 10.198, 5.372], [0.676, 0.664, 10.111], [2.336, 0.606, 7.706], [8.265, 10.375, 12.108], [7.866, 4.524, 5.987], [0.994, 1.92, 12.443], [9.377, 0.523, 6.54], [7.292, 7.122, 5.978], [1.704, 3.716, 6.092], [3.676, 7.601, 5.238], [1.979, 0.696, 6.111], [3.03, 1.551, 10.888], [8.591, 8.088, 14.971], [3.804, 6.419, 7.418], [4.608, 0.813, 9.052], [3.763, 3.167, 15.227], [5.378, 2.968, 10.54], [8.884, 2.026, 6.088], [8.414, 7.812, 8.956], [9.402, 3.874, 7.997], [4.685, 5.792, 8.609], [0.396, 0.261, 5.963], [0.764, 4.954, 12.39], [4.504, 4.602, 15.424], [2.661, 4.949, 5.529], [9.754, 5.168, 8.902], [0.123, 4.007, 5.73], [8.988, 3.64, 12.691], [5.618, 3.944, 11.863], [3.481, 2.609, 16.714], [7.727, 7.313, 10.362], [7.172, 8.71, 6.411], [9.711, 4.88, 11.996], [1.408, 3.318, 10.208], [8.358, 9.813, 6.042], [4.127, 9.036, 5.917], [3.829, 6.07, 5.835], [2.122, 2.226, 5.535], [7.442, 6.506, 11.747], [4.582, 1.557, 10.514], [5.762, 9.239, 5.745], [9.609, 8.881, 9.368], [3.671, 1.714, 19.668], [8.456, 2.693, 14.294], [8.744, 2.067, 18.593], [3.871, 9.423, 22.227], [0.37, 5.542, 23.707], [2.118, 1.587, 23.33], [3.725, 8.538, 17.892], [7.367, 4.179, 22.237], [5.866, 5.725, 19.684], [2.12, 6.839, 23.335], [9.11, 5.589, 21.755], [7.372, 7.987, 23.762], [9.107, 0.338, 21.744], [0.369, 7.985, 23.758], [3.865, 9.6, 20.009], [0.369, 4.176, 22.232], [7.378, 10.176, 19.989], [9.288, 7.159, 17.903], [5.876, 2.057, 18.478], [5.622, 8.309, 21.946], [3.904, 4.697, 20.054], [2.118, 5.588, 21.752], [6.026, 9.734, 14.219], [0.853, 0.068, 16.334], [7.367, 2.734, 23.759], [7.369, 9.425, 22.227], [9.116, 3.063, 21.943], [8.971, 5.838, 19.593], [9.118, 8.309, 21.943], [0.368, 9.424, 22.228], [7.364, 0.292, 23.701], [0.193, 6.898, 19.893], [9.259, 0.405, 19.59], [2.435, 10.217, 17.822], [9.115, 1.588, 23.329], [5.617, 3.062, 21.946], [2.108, 0.453, 19.658], [5.62, 5.591, 21.753], [2.407, 3.308, 14.29], [4.834, 6.882, 18.376], [0.142, 3.17, 18.455], [7.873, 4.062, 15.647], [3.871, 0.289, 23.7], [2.121, 3.059, 21.94], [0.369, 2.732, 23.752], [7.392, 3.052, 17.442], [5.616, 0.339, 21.742], [3.87, 7.984, 23.757], [7.354, 6.972, 19.79], [2.119, 8.309, 21.943], [9.073, 4.502, 17.926], [5.621, 6.838, 23.34], [2.564, 6.729, 11.297], [4.04, 3.248, 18.451], [5.617, 1.585, 23.33], [0.735, 8.331, 14.203], [0.434, 9.582, 20.036], [0.361, 0.292, 23.7], [5.532, 0.319, 19.461], [6.543, 6.731, 16.156], [1.924, 5.705, 19.679], [10.354, 2.541, 14.722], [4.607, 1.922, 14.567], [0.49, 1.686, 19.852], [7.366, 5.542, 23.717], [9.118, 6.839, 23.339], [3.866, 2.731, 23.759], [3.869, 4.176, 22.234], [2.116, 0.336, 21.747], [9.585, 9.834, 17.92], [3.869, 5.541, 23.709], [9.637, 10.279, 15.231], [2.696, 6.355, 14.019], [2.22, 7.464, 18.774], [0.48, 5.956, 15.743], [8.782, 6.098, 15.994], [7.381, 4.39, 20.089], [0.19, 8.208, 18.431], [3.711, 7.954, 10.738], [9.418, 9.432, 12.724], [1.643, 7.162, 15.328], [7.462, 1.54, 16.03], [5.02, 6.057, 16.528], [1.01, 8.469, 16.754], [5.693, 4.527, 17.869], [0.714, 1.769, 17.241], [4.492, 8.628, 12.235], [7.458, 9.783, 16.112], [1.781, 0.773, 14.749], [2.027, 4.194, 18.325], [5.505, 9.705, 17.774], [0.252, 4.43, 20.132], [2.546, 5.404, 12.582], [5.812, 1.223, 13.47], [3.585, 7.409, 16.226]]}, "structure_after_r2SCAN": {"cell_angstrom": [10.5, 10.5, 29.0], "elements": "O O Si O O O O Si O O O Si O O O Si O Si Si O O O O O O O Si O Si Si O O O Si O O Si O Si O Si O O O O Si O O Si O Si O O O O Si O O Si O O Si Si O O Si Si O Si Si O O O Hf O Hf O Hf Hf Hf Hf Hf O O O O O Hf O O O O O O O Hf O Hf O Hf O Hf O O Hf O Hf O Hf O O O Hf O O O O Hf O O O O O Hf O Hf Hf O O O Hf O Hf O O O O Hf O Hf O O O O O O O Ho O Ti Ti O Ti O Ti O O O O Ho O O O O Ti Ti O", "tags": "01110110011110011111010011011001010100000110011000001100011110110000110111122212122222121112121122212221112212111122212212121121121111112222212111111111111111111111111", "positions_angstrom": [[8.967, 6.445, 8.281], [7.707, 0.922, 13.119], [1.09, 2.146, 13.981], [4.861, 6.954, 9.732], [9.405, 0.626, 8.167], [8.742, 6.125, 12.538], [9.297, 4.84, 10.393], [9.169, 3.607, 6.412], [5.308, 5.463, 5.454], [4.091, 4.436, 12.301], [6.768, 9.477, 11.653], [9.59, 8.934, 14.07], [6.481, 7.263, 12.833], [7.286, 8.563, 8.045], [1.901, 3.538, 7.694], [1.407, 1.843, 10.886], [8.59, 0.511, 10.614], [2.001, 4.332, 9.072], [9.731, -0.005, 9.586], [2.934, 9.369, 9.779], [4.008, 9.13, 7.534], [3.585, 4.716, 9.253], [6.119, 5.39, 7.886], [0.86, 5.498, 8.954], [5.092, 0.804, 11.878], [6.282, 2.997, 13.038], [3.455, 10.267, 8.529], [6.54, 5.105, 11.397], [5.836, 8.744, 12.77], [6.698, 5.622, 6.334], [3.082, 10.198, 5.372], [0.613, 0.654, 10.123], [2.336, 0.606, 7.706], [8.086, 10.332, 11.967], [7.866, 4.524, 5.987], [0.84, 1.925, 12.397], [9.377, 0.523, 6.54], [7.292, 7.122, 5.978], [1.704, 3.716, 6.092], [3.676, 7.601, 5.238], [1.979, 0.696, 6.111], [2.966, 1.518, 10.897], [8.442, 8.082, 14.848], [3.804, 6.419, 7.418], [4.608, 0.813, 9.052], [3.566, 3.191, 15.055], [5.322, 2.934, 10.547], [8.884, 2.026, 6.088], [8.414, 7.812, 8.956], [9.402, 3.874, 7.997], [4.685, 5.792, 8.609], [0.396, 0.261, 5.963], [0.671, 4.971, 12.352], [4.309, 4.618, 15.244], [2.661, 4.949, 5.529], [9.754, 5.168, 8.902], [0.123, 4.007, 5.73], [8.97, 3.562, 12.618], [5.556, 3.908, 11.862], [3.262, 2.613, 16.526], [7.72, 7.288, 10.356], [7.172, 8.71, 6.411], [9.628, 4.859, 11.972], [1.405, 3.324, 10.206], [8.358, 9.813, 6.042], [4.127, 9.036, 5.917], [3.829, 6.07, 5.835], [2.122, 2.226, 5.535], [7.361, 6.474, 11.712], [4.52, 1.533, 10.522], [5.762, 9.239, 5.745], [9.606, 8.868, 9.377], [3.401, 1.705, 19.434], [8.301, 2.629, 14.157], [8.534, 2.008, 18.228], [3.6, 9.44, 21.973], [0.098, 5.559, 23.453], [1.847, 1.604, 23.076], [3.553, 8.542, 17.737], [7.095, 4.196, 21.983], [5.632, 5.708, 19.453], [1.848, 6.856, 23.081], [8.838, 5.606, 21.502], [7.1, 8.004, 23.508], [8.836, 0.356, 21.49], [0.098, 8.002, 23.504], [3.608, 9.594, 19.767], [0.097, 4.193, 21.978], [7.114, 10.193, 19.768], [9.075, 7.102, 17.656], [5.637, 2.055, 18.272], [5.35, 8.326, 21.692], [3.64, 4.701, 19.813], [1.847, 5.605, 21.498], [5.924, 9.701, 14.125], [0.68, 0.041, 16.181], [7.095, 2.751, 23.506], [7.097, 9.442, 21.973], [8.844, 3.08, 21.69], [8.724, 5.841, 19.344], [8.847, 8.326, 21.689], [0.096, 9.441, 21.975], [7.092, 0.309, 23.448], [-0.055, 6.916, 19.691], [8.98, 0.402, 19.347], [2.258, 10.111, 17.584], [8.843, 1.605, 23.076], [5.346, 3.079, 21.692], [1.76, 0.548, 19.324], [5.349, 5.608, 21.5], [2.192, 3.361, 14.172], [4.58, 6.829, 18.166], [-0.111, 3.144, 18.312], [7.688, 4.035, 15.452], [3.599, 0.306, 23.446], [1.849, 3.076, 21.687], [0.098, 2.749, 23.499], [7.139, 3.055, 17.204], [5.345, 0.356, 21.488], [3.598, 8.001, 23.504], [7.105, 6.966, 19.523], [1.848, 8.326, 21.689], [8.838, 4.476, 17.711], [5.349, 6.855, 23.086], [2.482, 6.648, 11.16], [3.815, 3.243, 18.25], [5.345, 1.602, 23.076], [0.577, 8.326, 13.998], [0.171, 9.614, 19.737], [0.089, 0.309, 23.446], [5.26, 0.324, 19.245], [6.363, 6.723, 15.987], [1.678, 5.696, 19.426], [10.208, 2.468, 14.784], [4.381, 1.943, 14.396], [0.107, 1.751, 19.821], [7.094, 5.559, 23.464], [8.846, 6.856, 23.085], [3.594, 2.748, 23.506], [3.598, 4.193, 21.98], [1.845, 0.354, 21.493], [9.216, 9.783, 17.677], [3.597, 5.558, 23.455], [9.483, 10.279, 15.029], [2.571, 6.368, 13.883], [1.956, 7.421, 18.501], [0.288, 5.958, 15.533], [8.59, 6.063, 15.762], [7.14, 4.373, 19.839], [-0.05, 8.179, 18.219], [3.622, 7.922, 10.681], [9.223, 9.348, 12.552], [1.464, 7.163, 15.14], [7.17, 1.501, 15.783], [4.81, 6.085, 16.315], [0.721, 8.48, 16.528], [5.473, 4.511, 17.651], [0.738, 1.51, 17.507], [4.333, 8.575, 12.222], [7.371, 9.734, 16.025], [1.664, 0.792, 14.674], [1.755, 4.16, 18.105], [5.313, 9.683, 17.589], [-0.022, 4.449, 19.878], [2.462, 5.366, 12.477], [5.689, 1.168, 13.493], [3.393, 7.456, 16.036]]}, "notes_on_the_results": {"known_limit": "Where our DFT code holds a lanthanide's 4f shell in the core, it uses pslibrary's PAW files with an added f projector. That projector was set by agreement with VASP, so a repeat in VASP isn't wholly independent. "}, "run_times": ["melt and quench of 2 cells with the learned potential PET-MAD, 64 runs (167 atoms): 1,998 to 6,622 s each on 4 vCPUs (AMD EPYC, Intel Xeon).", "r²SCAN relaxation in our DFT code, 128 runs (167 atoms): 124 to 1,223 s each on 16 vCPUs (AMD EPYC, Intel Xeon).", "HSE06 single point in our DFT code, 4 runs (167 atoms): 518 to 1,206 s each on 16 vCPUs (AMD EPYC, Intel Xeon)."]}